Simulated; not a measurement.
{"step": "a step that breaks Hf47–O147, Hf48–O118 and O262–H264 and forms Hf48–O147 and O196–H264, which the search gave in place of Si–O + H₂O → Si–OH + H–O", "site": "one of the stack's own Si–O bonds", "place": "0.6 Å into the amorphous SiO₂ from interface 1, orthorhombic HfO₂(100) under amorphous SiO₂", "stack": "orthorhombic HfO₂(100) on amorphous SiO₂", "model": "The clean cell has 261 atoms and is 11.3 × 11.3 Å in the plane. It repeats 13 Å of orthorhombic HfO₂ and 13 Å of amorphous SiO₂, with no vacuum. The periodic stack has 13 Å of orthorhombic HfO₂(100), at its own lattice, and 13 Å of amorphous SiO₂, with two abrupt interfaces and no hydrogen. The crystal's longest axis is normal to the interfaces, so it is polarised along them, and not across them. The glass was melted and quenched between the crystal's faces, with springs to keep the crystal whole, on the learned potential NEP89, and then annealed on the learned potential PET-MAD, while a restraint kept the layers from polarising along the normal. This one was chosen from 8 that r²SCAN relaxed, by their energies, gaps, built-in fields and odd coordinations. r²SCAN aged it by keeping whichever of 210 local disturbances lowered it, and relaxed its atoms and its period. It is one model of many possible local structures.", "method": "Plane-wave PAW DFT in our DFT code, with waves that fade out about a cutoff of 510 eV and end at 561, the one k-point (¼, ¼, ¼) and 0.01 eV of Gaussian smearing. A model of springs sketched routes for this step, with its possible partners and the sides from which they meet. PET-MAD and another learned potential followed those, and proposed 3 routes. The meta-GGA r²SCAN took a single point at each one's top, and relaxed the ends of each, with all atoms free in a fixed lattice. It ran a climbing-image nudged elastic band of five inner images on 1 of them. The screened hybrid HSE06 then relaxed that route's ends and band again. The values in the double range-separated hybrid HISS are single points on HSE06's structures. The values in r²SCAN+rVV10 and the GGA RPBE are single points on r²SCAN's structures. The periodic images of each stage's fitted dipole are removed by this study's own model of layered dielectrics. Every functional's start, top and end were solved with a search for lower electronic states. This is one step at one site of one model, and another mechanism can be lower. The energies have no vibrations, tunnelling or temperature.", "known_errors": "Against 10 measured activation energies of H₂'s reaction with dangling bonds and of the H's loss, with zero-point terms, HSE06 was 0.35 eV off on average (16% of their size). That missed our marks, but beat predicting no change between like cases. The others' mean misses were: HISS 0.36 eV (17%), r²SCAN 0.39 eV (18%). At the Si and Ge of a channel, its barriers counted from H₂ in the gas were on average 0.33 eV too low (21%), and its energies to free an H atom 0.48 eV too high (18%). Some of the measured barriers count from H₂ dissolved in the oxide, which could move that first error by 0.1 eV (6%) either way. Those are all in Si, SiGe, SiC or SiO₂, and no other material's, passivant's or step's energy was checked. In 162 cases drawn at random, a wider search from another seed found a top over 0.1 eV lower in r²SCAN for 11, by up to 1.05 eV (65% of its barrier). In 124 cases, VASP's r²SCAN barrier on the same structures differed by 0.01 eV on average (0.9%).", "notes": ["The path was begun for the named step, so a more direct one between these ends can be much lower.", "In HSE06 and r²SCAN the step between the relaxed ends differs from its name, as Si159–O196 is bonded at both ends and Si159–O262 is parted at both ends.", "In HSE06 and r²SCAN no part of the molecule ends on the bond's own Si159."], "conventions": "The reaction energy is the end's less the start's. Each is this route's own local minimum, with the reactants or the products side by side, and their lowest form can lie well under it. Atoms keep their numbers in the clean stack, but for added ones and the site's own H, which follow those, and z runs across the layers. Each near atom is given in one periodic image, so a bond may cross the cell's edge. An IAO charge is an atom's charge in our DFT code's intrinsic atomic orbitals.", "bonds_in_HSE06": {"broken": ["Hf47–O147", "Hf48–O118", "O262–H264"], "formed": ["Hf48–O147", "O196–H264"]}, "barrier_eV": {"HSE06": 1.92, "HISS": 1.97, "r²SCAN": 1.87, "r²SCAN+rVV10": 1.86, "RPBE": 2.04}, "reverse_barrier_eV": {"HSE06": 0.4, "HISS": 0.41, "r²SCAN": 0.36, "r²SCAN+rVV10": 0.35, "RPBE": 0.44}, "reaction_energy_eV": {"HSE06": 1.53, "HISS": 1.57, "r²SCAN": 1.51, "r²SCAN+rVV10": 1.51, "RPBE": 1.6}, "eV over the neutral site alone and H₂O in the gas": {"start": {"HSE06": -0.9, "HISS": -0.97, "r²SCAN": -1.08, "r²SCAN+rVV10": -1.29, "RPBE": -0.48}, "top": {"HSE06": 1.02, "HISS": 1.0, "r²SCAN": 0.79, "r²SCAN+rVV10": 0.57, "RPBE": 1.56}, "end": {"HSE06": 0.63, "HISS": 0.6, "r²SCAN": 0.43, "r²SCAN+rVV10": 0.22, "RPBE": 1.12}}, "agreement_of_the_functionals": {"spread_of_the_barrier": "0.18 eV, or 9% of HSE06's barrier", "all_give_the_reaction_energy_one_sign": true}, "paths": {"HSE06": {"distance_along_it_angstrom": [0.0, 1.15, 2.1, 3.34, 4.5, 5.41, 6.4], "uncorrected_energy_eV": [0.0, 0.26, 0.27, 1.17, 1.92, 1.79, 1.52], "lengths_angstrom": {"Hf47–O147": [2.19, 2.74, 3.08, 3.07, 3.03, 3.1, 3.13], "Hf48–O118": [2.2, 2.46, 2.94, 2.97, 3.0, 3.0, 3.0], "Hf48–O147": [3.3, 2.62, 2.22, 2.21, 2.2, 2.18, 2.18], "Si159–O262": [3.57, 3.37, 3.21, 3.06, 2.8, 2.87, 3.1], "O196–H264": [3.44, 3.25, 3.07, 2.22, 1.12, 0.98, 1.02], "O262–H264": [0.99, 1.0, 1.01, 0.97, 1.32, 2.13, 3.12]}}, "r²SCAN": {"distance_along_it_angstrom": [0.0, 1.2, 2.22, 3.36, 4.51, 5.49, 6.33], "uncorrected_energy_eV": [0.0, 0.23, 0.3, 1.16, 1.86, 1.7, 1.5], "lengths_angstrom": {"Hf47–O147": [2.2, 2.78, 3.07, 3.06, 3.02, 3.09, 3.12], "Hf48–O118": [2.2, 2.43, 2.87, 2.9, 2.95, 2.94, 2.92], "Hf48–O147": [3.29, 2.6, 2.23, 2.22, 2.21, 2.2, 2.2], "Si159–O262": [3.58, 3.37, 3.17, 3.03, 2.81, 2.86, 3.04], "O196–H264": [3.44, 3.25, 3.01, 2.18, 1.1, 0.98, 1.03], "O262–H264": [0.99, 1.0, 1.02, 0.97, 1.37, 2.25, 3.06]}}}, "hydrogen's_vibrations_in_r²SCAN": {"moving_atoms_with_all_others_held": ["H264"], "harmonic_modes_per_cm": {"start": [911, 1273, 3111], "top": [798, 1172, 1879], "end": [985, 1449, 2413]}, "note": "The top's unstable mode needs atoms that are held here, so it isn't among these, and the top's zero-point term keeps a mode too many.", "zero_point_energy_to_add_eV": {"barrier": {"H": -0.09, "D": -0.063}, "reverse_barrier": {"H": -0.062, "D": -0.044}, "reaction_energy": {"H": -0.028, "D": -0.02}}}, "rates": {"about": "Estimates as (kT/h) exp(−barrier/kT), with any zero-point term above, and with no entropy or tunnelling. They are for atoms that already lie as at that end, so the supply of a reactant isn't in them. A barrier under 0.15 eV has none, nor has a path with no top between its ends, or an end that is held or that lies over a dip. The isotope ratio is from the harmonic partition functions of the modes above. An error of 0.1 eV is a factor of 18 at 125 °C, and of 6 at 400 °C.", "forward at 125 °C": {"log10_per_second": {"HSE06": -10.2, "HISS": -10.9, "r²SCAN": -9.6, "r²SCAN+rVV10": -9.5, "RPBE": -11.8}, "spread_in_decades": 2.3, "rate_over_that_with_D_for_every_moving_H": 2.1}, "forward at 400 °C": {"log10_per_second": {"HSE06": -0.6, "HISS": -0.9, "r²SCAN": -0.2, "r²SCAN+rVV10": -0.1, "RPBE": -1.5}, "spread_in_decades": 1.4, "rate_over_that_with_D_for_every_moving_H": 1.5}, "reverse at 125 °C": {"log10_per_second": {"HSE06": 8.6, "HISS": 8.5, "r²SCAN": 9.1, "r²SCAN+rVV10": 9.3, "RPBE": 8.1}, "spread_in_decades": 1.2, "rate_over_that_with_D_for_every_moving_H": 1.6}, "reverse at 400 °C": {"log10_per_second": {"HSE06": 10.6, "HISS": 10.5, "r²SCAN": 10.9, "r²SCAN+rVV10": 11.0, "RPBE": 10.3}, "spread_in_decades": 0.7, "rate_over_that_with_D_for_every_moving_H": 1.3}}, "electrons_in_HSE06": {"gap of orthorhombic HfO₂, eV": 6.03, "start": {"iao_charges": {"O262": -0.66, "H263": 0.43, "H264": 0.41, "Si159": 1.76, "O196": -0.82}}, "top": {"iao_charges": {"O262": -0.74, "H263": 0.43, "H264": 0.37, "Si159": 1.77, "O196": -0.83}}, "end": {"iao_charges": {"O262": -0.84, "H263": 0.41, "H264": 0.38, "Si159": 1.79, "O196": -0.76}, "localised orbitals over the valence edge of orthorhombic HfO₂": [{"eV": 0.46, "spin": "both", "filling": 1.0, "largest_shares": {"O199": 0.5, "O239": 0.13, "O130": 0.11, "O205": 0.09}}]}}, "ends_in_HSE06": {"start": [{"atom": "O262", "bonds_angstrom": {"H263": 0.966, "H264": 0.989, "Si187": 1.888}, "bond_angles_degrees": [107.4, 108.7, 111.5]}, {"atom": "H263", "bonds_angstrom": {"O262": 0.966}}, {"atom": "H264", "bonds_angstrom": {"O262": 0.989}}, {"atom": "Si159", "bonds_angstrom": {"O135": 1.586, "O237": 1.622, "O138": 1.626, "O196": 1.673}, "bond_angles_degrees": [95.4, 99.3, 104.2, 114.8, 119.4, 122.6]}, {"atom": "O196", "bonds_angstrom": {"Si159": 1.673, "Hf50": 2.099, "Hf43": 2.102}, "bond_angles_degrees": [95.1, 110.8, 146.3]}], "end": [{"atom": "O262", "bonds_angstrom": {"H263": 0.958, "Si187": 1.633}, "bond_angles_degrees": [111.9]}, {"atom": "H263", "bonds_angstrom": {"O262": 0.958}}, {"atom": "H264", "bonds_angstrom": {"O196": 1.022}}, {"atom": "Si159", "bonds_angstrom": {"O138": 1.574, "O135": 1.582, "O237": 1.616, "O196": 1.77}, "bond_angles_degrees": [92.9, 97.1, 108.9, 114.1, 119.3, 122.3]}, {"atom": "O196", "bonds_angstrom": {"H264": 1.022, "Si159": 1.77, "Hf43": 2.266, "Hf50": 2.294}, "bond_angles_degrees": [91.3, 91.3, 98.6, 107.5, 118.8, 151.3]}]}, "near_atoms_in_HSE06_angstrom": {"start": {"H264": [0.37, 1.53, 1.51], "O196": [-0.88, -0.4, -1.06], "O262": [1.36, 1.55, 1.54], "H263": [1.63, 0.92, 2.22], "Si159": [-1.62, -0.07, 0.41], "O205": [0.7, 1.57, -0.84], "Si187": [2.11, 1.03, -0.11], "O237": [-0.98, -1.28, 1.29], "O147": [2.44, 0.12, -1.61], "O138": [-1.3, 1.27, 1.27], "Hf43": [0.59, 0.19, -2.44], "O145": [0.66, -2.75, -0.28], "Si154": [-0.72, -2.66, 0.5], "O239": [2.64, -0.33, 0.76], "O135": [-3.1, -0.33, -0.11], "O137": [-2.1, 2.03, -1.58], "O128": [0.74, -1.92, -2.82], "Hf50": [-2.65, -0.95, -2.04], "O242": [-1.99, -2.89, -0.61], "Hf48": [2.01, -3.15, -1.77], "O229": [-1.18, 3.67, 0.26], "Si176": [-2.02, 2.75, 1.25], "O199": [3.36, 2.01, -0.28], "O105": [-1.17, -0.39, -3.62], "O244": [-3.58, 2.49, 0.93], "O222": [2.18, -0.99, 4.22], "O256": [-2.07, 3.32, 2.78], "Hf47": [4.23, 1.32, -1.98], "O118": [2.26, -4.75, -3.26]}, "top, those over 0.1 Å from the start": {"H264": [0.0, 0.0, 0.0], "O196": [-0.84, -0.27, -0.69], "O262": [0.81, 0.49, 0.92], "H263": [1.01, -0.11, 1.65], "Si159": [-1.91, -0.08, 0.65], "O205": [0.9, 1.62, -1.16], "Si187": [2.12, 0.69, -0.12], "O237": [-1.38, -1.36, 1.49], "O147": [2.08, -0.52, -1.32], "O138": [-1.67, 1.2, 1.55], "Hf43": [0.52, 0.17, -2.52], "O145": [0.55, -2.58, -0.02], "Si154": [-0.9, -2.66, 0.64], "O239": [3.04, -0.3, 0.94], "O135": [-3.25, -0.3, -0.15], "O137": [-2.04, 1.96, -1.64], "O128": [0.58, -1.99, -2.76], "Hf48": [1.96, -2.71, -1.45], "O229": [-1.09, 3.49, 0.29], "O199": [3.27, 1.77, -0.43], "O244": [-3.62, 2.65, 0.95], "O256": [-2.1, 3.46, 2.82], "Hf47": [4.35, 1.36, -2.04], "O118": [2.27, -4.9, -3.47]}, "end, those over 0.1 Å from the start": {"H264": [-0.17, -1.2, -0.57], "O196": [-0.81, -0.45, -0.82], "O262": [1.03, 1.04, 1.23], "H263": [1.31, 0.59, 2.03], "Si159": [-1.79, -0.09, 0.61], "O205": [0.84, 1.62, -1.14], "Si187": [2.06, 0.75, -0.01], "O237": [-1.35, -1.37, 1.48], "O147": [1.96, -0.52, -1.21], "O138": [-1.57, 1.21, 1.47], "Hf43": [0.53, 0.2, -2.53], "O145": [0.43, -2.52, -0.08], "Si154": [-0.96, -2.73, 0.7], "O239": [3.01, -0.34, 0.96], "O135": [-3.15, -0.27, -0.17], "O137": [-2.02, 1.92, -1.64], "O128": [0.6, -1.97, -2.78], "O242": [-2.1, -2.89, -0.51], "Hf48": [1.97, -2.69, -1.47], "O229": [-1.12, 3.55, 0.26], "O199": [3.25, 1.74, -0.47], "O244": [-3.6, 2.61, 0.94], "O256": [-2.09, 3.43, 2.8], "Hf47": [4.34, 1.35, -2.03], "O118": [2.27, -4.91, -3.46]}}, "other_routes_in_r²SCAN": ["Its end relaxed to the start's bonds, or most of the way."], "run_times": ["r²SCAN relaxation in our DFT code (261 atoms): 95 s on 16 vCPUs (AMD EPYC).", "r²SCAN single point with a search for lower states in our DFT code (261 atoms): 261 s on 16 vCPUs (AMD EPYC).", "sketches of the reaction's routes from a model of springs: 5 s on 2 vCPUs (AMD EPYC).", "searches for saddles and their ends with a learned potential, and not DFT (264 atoms): 101 s on one shared H100.", "r²SCAN single point in our DFT code, 3 runs (264 atoms): 80 to 118 s each on 16 vCPUs (AMD EPYC, AMD EPYC 9755).", "r²SCAN relaxation of a reaction's end in our DFT code, 2 runs (264 atoms): 179 to 191 s each on 16 vCPUs (AMD EPYC).", "r²SCAN relaxation of a reaction's end in our DFT code, 4 runs (264 atoms): 13 to 22 s each on one H100.", "search of the reaction's routes with the learned potential PET-MAD (264 atoms): 1,016 s on 16 vCPUs (AMD EPYC).", "r²SCAN elastic band in our DFT code (264 atoms): 57 s on one H100.", "r²SCAN single point with a search for lower states in our DFT code, 3 runs (264 atoms): 18 s each on one H100.", "HSE06 relaxation in our DFT code (261 atoms): 481 s on 32 vCPUs (AMD EPYC).", "HSE06 single point with a search for lower states in our DFT code (261 atoms): 63 s on one H200.", "HSE06 relaxation of a reaction's end in our DFT code, 2 runs (264 atoms): 19 to 25 s each on one H100.", "HSE06 elastic band in our DFT code (264 atoms): 141 s on one H100.", "HSE06 single point with a search for lower states in our DFT code, 3 runs (264 atoms): 61 to 62 s each on one H100.", "HISS single point with a search for lower states in our DFT code, 3 runs (264 atoms): 77 to 79 s each on one H100.", "HISS single point with a search for lower states in our DFT code (261 atoms): 75 s on one H200.", "RPBE single point with a search for lower states in our DFT code, 4 runs (261 to 264 atoms): 12 to 13 s each on one H100.", "r²SCAN+rVV10 single point with a search for lower states in our DFT code, 4 runs (261 to 264 atoms): 14 s each on one H100.", "r²SCAN displacements of hydrogen in our DFT code, 3 runs (264 atoms): 475 to 551 s each on 16 vCPUs (AMD EPYC 9755, Intel Xeon 6975P-C)."]}